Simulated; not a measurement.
{"formula": "La5Ru2", "space_group": "C2/c", "property": "Mössbauer parameters", "of": {"nucleus": "99Ru"}, "method": {"name": "r²SCAN", "program": "dft", "known_error": "In our tests its isomer shifts missed 11 measured ones by 0.06 mm/s on average, of a range of 1.9."}, "notes": ["The parameters are for atoms at rest. Velocities are for the γ ray of 89.4 keV. The coupling is eQVzz, for the excited level's tabulated quadrupole moment Q of +231 mb (Stone, IAEA, INDC(NDS)-0833, 2021).", "The isomer shift is against Ru metal, from the density at the nucleus by a straight line that is fitted to the measured shifts of 11 sites. Four of those are complex ions, which we calculated in salts of our own choice. We haven't compared this nucleus's calculated couplings with measured ones."], "values": {"sites": {"Ru": {"isomer_shift_mm_per_s": 0.15, "quadrupole_coupling_mm_per_s": 0.9, "Vzz_1e21_V_per_m2": 11.6, "asymmetry": 0.24, "Vzz_axis": "towards a neighbouring La"}}}, "structure": {"cell": {"a": 16.896, "b": 6.849, "c": 7.305, "beta": 93.37}, "sites": [["La", "4e", 0, 0.073, 0.25], ["La", "8f", 0.0929, 0.3856, 0.8955], ["La", "8f", 0.2145, 0.0709, 0.3309], ["Ru", "8f", 0.1103, 0.2241, 0.5855]], "relaxed_in": "r²SCAN", "starting_structure": "a calculated one from the Materials Project"}, "ground_state": {"method": "r²SCAN", "program": "dft", "energy_above_hull_meV_per_atom": 6, "magnetic_order": "none"}, "notes_on_the_results": {"notes": ["By Löwdin's projections, Ru's d orbitals hold 7.49 electrons, and dxy + dx²−y² − (dxz + dyz)/2 − dz² is +0.05, with z along the axis of Vzz. These counts move charge from anions to cations, so they compare only between sites with like neighbours, and to about 0.03 electron. A positive imbalance makes Vzz more positive, but uneven p orbitals, which aren't counted, often outweigh it."]}, "run_times": {"this_property": ["r²SCAN single point with electric field gradients, 2 runs (14 atoms): 14 s (200 k-points) and 24 s (480 k-points) on 16 vCPUs (AMD EPYC).", "r²SCAN single point (14 atoms, 200 k-points): 26 s on 16 vCPUs (AMD EPYC).", "Together these used 17 vCPU-minutes."]}}